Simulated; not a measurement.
{"formula": "Rb3WF7", "space_group": "P4/mbm", "property": "band gap", "method": {"name": "HSE06, without phonons or spin–orbit coupling", "program": "dft", "known_error": "In our one test on a magnet of a 4d or 5d metal HSE06's gap was about 2 eV wider than the measured one, and in 44 magnetic insulators of 3d metals it missed by 0.7 eV on average."}, "notes": ["Spin–orbit coupling, which is left out, may change this gap.", "An atomic sphere holds only a third to three quarters of a 4d or 5d ion's spin.", "The remaining notes are on the crystal's structure and ground state.", "The gap in r²SCAN+U may be too narrow, but a U on Mo or W can also open a gap in a crystal that is really a metal.", "The magnetic orders were compared without spin–orbit coupling, which is strong on W, and can change which is lowest.", "r²SCAN+U can choose the wrong magnetic order, or give one to a crystal that really has none."], "caution": "The crystal's structure or ground state is in some doubt; see the notes after the results.", "values": {"band_gap_eV": 2.16, "gap_type": "direct", "valence_top_at": "Z", "conduction_bottom_at": "Z", "least_direct_gap_eV": 2.16, "band_gap_with_spin_orbit_eV": null, "sizes_of_the_largest_moments_within_atomic_spheres_μB": {"W": 0.91}}, "structure": {"cell": {"a": 8.046, "c": 6.24}, "sites": [["Rb", "2a", 0, 0, 0], ["Rb", "4h", 0.1898, 0.6898, 0.5], ["W", "2d", 0, 0.5, 0], ["F", "2b", 0, 0, 0.5], ["F", "4g", 0.1718, 0.6718, 0], ["F", "8k", 0.387, 0.887, 0.2421]], "relaxed_in": "r²SCAN+U (U = 3 eV on W)", "starting_structure": "a calculated one from the Alexandria database"}, "ground_state": {"method": "r²SCAN+U", "program": "dft", "energy_above_hull_meV_per_atom": 14, "band_gap_eV": 2.36, "band_gap_with_spin_orbit_eV": 2.28, "magnetic_order": "ferromagnetic", "kind_of_order_is_decided_in_this_method": false}, "notes_on_the_results": {"notes": ["Both edges belong to the majority spin.", "The conduction bands are as low at R, to within 0.01 eV.", "HSE06 with spin–orbit coupling isn't set up here for magnets. The change that the coupling makes in r²SCAN+U would leave a gap of 2.07 eV, but what it does to this partly filled shell there needn't hold in HSE06.", "The remaining notes are on the crystal's structure and ground state.", "The magnetic order is undecided, since the lowest states are too close to rank with confidence."]}, "run_times": {"this_property": ["HSE06 single point, 2 runs (22 atoms, 16 k-points, spin-polarised): 46 to 47 s each on 16 vCPUs (Intel Xeon).", "PBEsol+U single point, 2 runs (22 atoms, 8 k-points, spin-polarised): 15 to 19 s each on 4 vCPUs (Intel Xeon).", "PBEsol+U search for the lowest filling of the orbitals (22 atoms, 8 k-points, spin-polarised, light settings): 1.9 min on 4 vCPUs (Intel Xeon).", "Together these used 35 vCPU-minutes."]}}